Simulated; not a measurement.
{"formula": "SrMg2Zn2", "space_group": "C2/m", "property": "electric field gradients and quadrupole couplings", "method": {"name": "r²SCAN", "program": "dft", "known_error": "In our tests on 74 crystals, 83 quadrupole couplings of various elements lay typically 10% from the measured ones, and within 25% four times in five, though small ones can be far off."}, "notes": ["The gradients are for atoms at rest. Vzz is the tensor's principal value of largest size. A coupling is the size of eQVzz/h, for the isotope's tabulated quadrupole moment Q (Stone, IAEA, INDC(NDS)-0833, 2021)."], "caution": "Some of these results are doubtful; see the notes after them.", "values": {"sites": {"Sr": {"Vzz_1e21_V_per_m2": 5.13, "asymmetry": 0.93, "isotope": "87Sr", "quadrupole_coupling_size_MHz": 37.8, "highest_NQR_line_MHz": 5.84}, "Mg": {"Vzz_1e21_V_per_m2": -1.38, "asymmetry": 0.17, "isotope": "25Mg", "quadrupole_coupling_size_MHz": 6.66, "highest_NQR_line_MHz": 1.99}, "Zn": {"Vzz_1e21_V_per_m2": 5.02, "asymmetry": 0.18, "Vzz_axis": "at 84° to its shortest bond (to Zn)", "isotope": "67Zn", "quadrupole_coupling_size_MHz": 14.8, "highest_NQR_line_MHz": 4.42}}}, "structure": {"cell": {"a": 11.294, "b": 4.353, "c": 5.298, "beta": 105.69}, "sites": [["Sr", "2a", 0, 0, 0], ["Mg", "4i", 0.3424, 0, 0.4278], ["Zn", "4i", 0.269, 0, 0.886]], "relaxed_in": "r²SCAN", "starting_structure": "a calculated one from the Alexandria database"}, "ground_state": {"method": "r²SCAN", "program": "dft", "energy_above_hull_meV_per_atom": 28, "magnetic_order": "none"}, "notes_on_the_results": {"notes": ["At Sr and Mg, a coarser mesh of k-points may change the gradient by up to a quarter, or by 0.04 × 10²¹ V/m² where it is small.", "Where the asymmetry is near 1, Vzz's sign and axis say little.", "The remaining notes are on the crystal's structure and ground state.", "The crystal lies 28 meV per atom above another structure of this formula, one from OQMD in space group I4/mmm."]}, "run_times": {"this_property": ["r²SCAN single point with electric field gradients, 2 runs (5 atoms): 8 s (1,625 k-points) and 31 s (3,120 k-points) on 16 vCPUs."]}}